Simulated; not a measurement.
{"formula": "Sr5Ge2Bi2", "space_group": "Cmce", "property": "Bader charges", "method": {"name": "r²SCAN+rVV10, with Bader's analysis of the density", "program": "our DFT code", "known_error": "In our tests on over 100 crystals, our DFT code's and VASP's mean charges of an element differed by 0.01 e in the median, and by about 0.3 e at most, in perchlorates, where our DFT code's match a calculation with all the electrons."}, "notes": ["A Bader charge is not an oxidation state: in a salt it's usually smaller, and in an alloy it also counts how the atoms share the space.", "Our own script averages the atoms' charges, and gives any maximum of the density on a bond between two like atoms of a non-metal or metalloid to those atoms.", "Electrons between the atoms, as in an electride, count as an atom's unless the density has a maximum there.", "The values leave out spin–orbit coupling."], "caution": "The crystal's structure or ground state is in some doubt; see the notes after the results.", "structure": {"cell": {"a": 16.923, "b": 8.591, "c": 8.579}, "sites": [["Sr", "4a", 0, 0, 0], ["Sr", "16g", 0.1395, 0.1718, 0.3301], ["Ge", "8f", 0, 0.1017, 0.602], ["Bi", "8d", 0.1999, 0, 0]], "relaxed_in": "r²SCAN+rVV10", "starting_structure": "a calculated one from the Alexandria database"}, "values": {"mean_charges_e": {"Sr": 1.35, "Ge": -1.45, "Bi": -1.93}, "mean_basin_volumes_Å3": {"Sr": 22.3, "Ge": 43.3, "Bi": 56.9}}, "ground_state": {"method": "r²SCAN+rVV10", "program": "our DFT code", "energy_above_hull_meV_per_atom": 75, "magnetic_order": "antiferromagnetic"}, "notes_on_the_results": {"notes": ["The remaining notes are on the crystal's structure and ground state.", "DFT often gives a metal weak moments that the real one lacks, so this one's may not be real.", "The ground state's bands, in r²SCAN+rVV10, touch or overlap only slightly, and that functional can close a real gap.", "Spin–orbit coupling takes the ground state's density of states at the Fermi level from 0.15 to 0.24 per eV per atom."]}, "run_times": {"this_property": ["Our DFT code, r²SCAN+rVV10 single point with Bader charges (36 atoms, 64 k-points, spin-polarised): 6.5 min on 16 vCPUs (Intel Xeon)."]}}